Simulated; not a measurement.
{"series": "Wet etching by HF, with no further water molecules: Si(SiH₃)–SiH₃, with H or OH on the centre", "what_changes": "the number of OH groups on the centre", "about": "These values are gathered from the members' own records, and the series may have further members that aren't given here. A pair of members is compared in the methods that have both. The methods disagree on it if two put it in opposite orders, each by more than any stated margin, and it's otherwise too close to tell if one is within that margin. Signs are counted likewise. A percentage is null where the mean size is within the margin. Agreement between methods doesn't show that they're right.", "quantities": [{"quantity": "the free-energy barrier at 25 °C, in kJ/mol, as the largest rise from the separate reactants, their complex or an intermediate", "methods_and_checks": ["Each cluster is a free molecule, whose name gives the bond that breaks after a dash, or as atoms 1 and 2 of its SMILES, and one step's rate isn't a film's etch rate. The functionals' values are def2-TZVPD single points by PySCF 2.15.1, in SMD water unless another continuum is named, on B3LYP-D4's structures, which a learned potential proposed, and with B3LYP-D4's vibrations. Any CCSD(T) is Psi4 1.11's DLPNO, with MP2's correction to the basis limit and ωB97M-V's solvation. The separate reactants are the cluster alone, and the etchant with its waters, each at 1 mol/L but for water, which is pure. Every method's barrier is along the path whose top is the lowest found by ωB97M-V, though it may start from a minimum beside that path, and every method's highest free energy is on that same path, which needn't be the lowest by the other methods. These calculations missed their check against measurements. ωB97M-V's barriers are 13 kJ/mol (17%) off on average for molecules in water, and order 49 of 53 clearly different pairs rightly, but its differences are about as far off as the measured ones are large. Against films' etch rates it's 27 kJ/mol (30%) off for Si, Ge and their compounds, and 44 (54%) too low for metals' oxides. It orders only 24 of 35 clear pairs of films rightly, and wrongly makes nitride faster than silica in dilute HF, and Ge slower than Si in H₂O₂."], "members": [{"member": "SiH₂(SiH₃)–SiH₃", "note": "Direct.", "ωB97M-V": 187.7, "PBE0-D3(BJ)": 188.5, "r²SCAN-D4": 174.6, "LC-ωPBE-D3(BJ)": 191.7, "CCSD(T)": 202.4, "ωB97M-V in C-PCM": 191.1}, {"member": "Si(SiH₃)(OH)₂–SiH₃", "note": "Direct.", "ωB97M-V": 152.6, "PBE0-D3(BJ)": 151.3, "r²SCAN-D4": 132.9, "LC-ωPBE-D3(BJ)": 157.1, "CCSD(T)": 168.3, "ωB97M-V in C-PCM": 154.5}], "agreement": {"margin": 4.0, "all methods": {"on_each_member's_sign": {"agree": 2, "disagree": 0}, "on_each_pair's_order": {"agree": 1, "disagree": 0}}, "PBE0-D3(BJ) against ωB97M-V": {"on_each_member's_sign": {"agree": 2, "disagree": 0}, "on_each_pair's_order": {"agree": 1, "disagree": 0}, "mean_difference": -0.25, "mean_absolute_difference_as_percent_of_the_mean_size": 0.6, "mean_absolute_difference_in_changes_between_members_as_percent_of_their_mean_size": 6.0}, "r²SCAN-D4 against ωB97M-V": {"on_each_member's_sign": {"agree": 2, "disagree": 0}, "on_each_pair's_order": {"agree": 1, "disagree": 0}, "mean_difference": -16.4, "mean_absolute_difference_as_percent_of_the_mean_size": 9.6, "mean_absolute_difference_in_changes_between_members_as_percent_of_their_mean_size": 18.8}, "LC-ωPBE-D3(BJ) against ωB97M-V": {"on_each_member's_sign": {"agree": 2, "disagree": 0}, "on_each_pair's_order": {"agree": 1, "disagree": 0}, "mean_difference": 4.25, "mean_absolute_difference_as_percent_of_the_mean_size": 2.5, "mean_absolute_difference_in_changes_between_members_as_percent_of_their_mean_size": 1.4}, "CCSD(T) against ωB97M-V": {"on_each_member's_sign": {"agree": 2, "disagree": 0}, "on_each_pair's_order": {"agree": 1, "disagree": 0}, "mean_difference": 15.2, "mean_absolute_difference_as_percent_of_the_mean_size": 8.9, "mean_absolute_difference_in_changes_between_members_as_percent_of_their_mean_size": 2.8}, "ωB97M-V in C-PCM against ωB97M-V": {"on_each_member's_sign": {"agree": 2, "disagree": 0}, "on_each_pair's_order": {"agree": 1, "disagree": 0}, "mean_difference": 2.65, "mean_absolute_difference_as_percent_of_the_mean_size": 1.6, "mean_absolute_difference_in_changes_between_members_as_percent_of_their_mean_size": 4.3}}}, {"quantity": "the path's highest free energy above the separate reactants at 25 °C, in kJ/mol", "methods_and_checks": ["Each cluster is a free molecule, whose name gives the bond that breaks after a dash, or as atoms 1 and 2 of its SMILES, and one step's rate isn't a film's etch rate. The functionals' values are def2-TZVPD single points by PySCF 2.15.1, in SMD water unless another continuum is named, on B3LYP-D4's structures, which a learned potential proposed, and with B3LYP-D4's vibrations. Any CCSD(T) is Psi4 1.11's DLPNO, with MP2's correction to the basis limit and ωB97M-V's solvation. The separate reactants are the cluster alone, and the etchant with its waters, each at 1 mol/L but for water, which is pure. Every method's barrier is along the path whose top is the lowest found by ωB97M-V, though it may start from a minimum beside that path, and every method's highest free energy is on that same path, which needn't be the lowest by the other methods. These calculations missed their check against measurements. ωB97M-V's barriers are 13 kJ/mol (17%) off on average for molecules in water, and order 49 of 53 clearly different pairs rightly, but its differences are about as far off as the measured ones are large. Against films' etch rates it's 27 kJ/mol (30%) off for Si, Ge and their compounds, and 44 (54%) too low for metals' oxides. It orders only 24 of 35 clear pairs of films rightly, and wrongly makes nitride faster than silica in dilute HF, and Ge slower than Si in H₂O₂."], "members": [{"member": "SiH₂(SiH₃)–SiH₃", "ωB97M-V": 187.7, "PBE0-D3(BJ)": 188.5, "r²SCAN-D4": 174.6, "LC-ωPBE-D3(BJ)": 191.7, "CCSD(T)": 202.4, "ωB97M-V in C-PCM": 191.1}, {"member": "Si(SiH₃)(OH)₂–SiH₃", "ωB97M-V": 152.6, "PBE0-D3(BJ)": 151.3, "r²SCAN-D4": 132.9, "LC-ωPBE-D3(BJ)": 157.1, "CCSD(T)": 168.3, "ωB97M-V in C-PCM": 154.5}], "agreement": {"margin": 4.0, "all methods": {"on_each_member's_sign": {"agree": 2, "disagree": 0}, "on_each_pair's_order": {"agree": 1, "disagree": 0}}, "PBE0-D3(BJ) against ωB97M-V": {"on_each_member's_sign": {"agree": 2, "disagree": 0}, "on_each_pair's_order": {"agree": 1, "disagree": 0}, "mean_difference": -0.25, "mean_absolute_difference_as_percent_of_the_mean_size": 0.6, "mean_absolute_difference_in_changes_between_members_as_percent_of_their_mean_size": 6.0}, "r²SCAN-D4 against ωB97M-V": {"on_each_member's_sign": {"agree": 2, "disagree": 0}, "on_each_pair's_order": {"agree": 1, "disagree": 0}, "mean_difference": -16.4, "mean_absolute_difference_as_percent_of_the_mean_size": 9.6, "mean_absolute_difference_in_changes_between_members_as_percent_of_their_mean_size": 18.8}, "LC-ωPBE-D3(BJ) against ωB97M-V": {"on_each_member's_sign": {"agree": 2, "disagree": 0}, "on_each_pair's_order": {"agree": 1, "disagree": 0}, "mean_difference": 4.25, "mean_absolute_difference_as_percent_of_the_mean_size": 2.5, "mean_absolute_difference_in_changes_between_members_as_percent_of_their_mean_size": 1.4}, "CCSD(T) against ωB97M-V": {"on_each_member's_sign": {"agree": 2, "disagree": 0}, "on_each_pair's_order": {"agree": 1, "disagree": 0}, "mean_difference": 15.2, "mean_absolute_difference_as_percent_of_the_mean_size": 8.9, "mean_absolute_difference_in_changes_between_members_as_percent_of_their_mean_size": 2.8}, "ωB97M-V in C-PCM against ωB97M-V": {"on_each_member's_sign": {"agree": 2, "disagree": 0}, "on_each_pair's_order": {"agree": 1, "disagree": 0}, "mean_difference": 2.65, "mean_absolute_difference_as_percent_of_the_mean_size": 1.6, "mean_absolute_difference_in_changes_between_members_as_percent_of_their_mean_size": 4.3}}}, {"quantity": "the free energy of the whole reaction with the neutral reagent, between separate molecules with no explicit water at 25 °C, in kJ/mol", "methods_and_checks": ["Each cluster is a free molecule, whose name gives the bond that breaks after a dash, or as atoms 1 and 2 of its SMILES, and one step's rate isn't a film's etch rate. The functionals' values are def2-TZVPD single points by PySCF 2.15.1, in SMD water unless another continuum is named, on B3LYP-D4's structures, which a learned potential proposed, and with B3LYP-D4's vibrations. Any CCSD(T) is Psi4 1.11's DLPNO, with MP2's correction to the basis limit and ωB97M-V's solvation. The separate reactants are the cluster alone, and the etchant with its waters, each at 1 mol/L but for water, which is pure.", "Against eight measured equilibria, ωB97M-V's net reactions are 28 kJ/mol (109%) too favourable for the four in which HF replaces a borate's OH, and 6 (47%) off on average for the rest.", "Against the NBS tables (Wagman et al., J. Phys. Chem. Ref. Data 11, Suppl. 2, 1982), ωB97M-V in SMD hydrates a lone HF 14 kJ/mol (43%) too weakly, and a water 4 kJ/mol (16%) too strongly, which by itself makes the side with HF too high."], "members": [{"member": "SiH₂(SiH₃)–SiH₃", "ωB97M-V": -104.9, "PBE0-D3(BJ)": -81.4, "r²SCAN-D4": -97.3, "LC-ωPBE-D3(BJ)": -89.7, "CCSD(T)": -98.3, "ωB97M-V in C-PCM": -106.2}, {"member": "Si(SiH₃)(OH)₂–SiH₃", "ωB97M-V": -163.4, "PBE0-D3(BJ)": -140.1, "r²SCAN-D4": -158.7, "LC-ωPBE-D3(BJ)": -147.7, "CCSD(T)": -158.3, "ωB97M-V in C-PCM": -165.0}], "agreement": {"margin": 4.0, "all methods": {"on_each_member's_sign": {"agree": 2, "disagree": 0}, "on_each_pair's_order": {"agree": 1, "disagree": 0}}, "PBE0-D3(BJ) against ωB97M-V": {"on_each_member's_sign": {"agree": 2, "disagree": 0}, "on_each_pair's_order": {"agree": 1, "disagree": 0}, "mean_difference": 23.4, "mean_absolute_difference_as_percent_of_the_mean_size": 17.4, "mean_absolute_difference_in_changes_between_members_as_percent_of_their_mean_size": 0.3}, "r²SCAN-D4 against ωB97M-V": {"on_each_member's_sign": {"agree": 2, "disagree": 0}, "on_each_pair's_order": {"agree": 1, "disagree": 0}, "mean_difference": 6.15, "mean_absolute_difference_as_percent_of_the_mean_size": 4.6, "mean_absolute_difference_in_changes_between_members_as_percent_of_their_mean_size": 5.0}, "LC-ωPBE-D3(BJ) against ωB97M-V": {"on_each_member's_sign": {"agree": 2, "disagree": 0}, "on_each_pair's_order": {"agree": 1, "disagree": 0}, "mean_difference": 15.5, "mean_absolute_difference_as_percent_of_the_mean_size": 11.5, "mean_absolute_difference_in_changes_between_members_as_percent_of_their_mean_size": 0.9}, "CCSD(T) against ωB97M-V": {"on_each_member's_sign": {"agree": 2, "disagree": 0}, "on_each_pair's_order": {"agree": 1, "disagree": 0}, "mean_difference": 5.85, "mean_absolute_difference_as_percent_of_the_mean_size": 4.4, "mean_absolute_difference_in_changes_between_members_as_percent_of_their_mean_size": 2.6}, "ωB97M-V in C-PCM against ωB97M-V": {"on_each_member's_sign": {"agree": 2, "disagree": 0}, "on_each_pair's_order": {"agree": 1, "disagree": 0}, "mean_difference": -1.45, "mean_absolute_difference_as_percent_of_the_mean_size": 1.1, "mean_absolute_difference_in_changes_between_members_as_percent_of_their_mean_size": 0.5}}}]}